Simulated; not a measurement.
{"formula": "SrNpIrO6", "space_group": "P-31c", "property": "Mössbauer parameters", "of": {"nucleus": "237Np"}, "method": {"name": "r²SCAN", "program": "dft", "known_error": "In our tests its isomer shifts missed 6 measured ones by 6 mm/s on average, of a range of 92."}, "notes": ["The parameters are for atoms at rest. They are calculated with harder PAW data than usual. Velocities are for the γ ray of 59.54 keV. They are calculated without the U, on the structure and in the magnetic order that r²SCAN+U gave. The coupling is eQVzz, for the ground level's tabulated quadrupole moment Q of +3886 mb (Stone, IAEA, INDC(NDS)-0833, 2021).", "The isomer shift is against NpAl₂, from the density at the nucleus by a straight line that is fitted to the measured shifts of 6 sites. So few sites, of which only one is in a metal, make the known error itself unsure. The one of Np(VI) was missed by 16 mm/s when it was left out of the fit. We haven't compared this nucleus's calculated couplings with measured ones.", "Spin–orbit coupling is left out, which can move the gradients at and beside Np and Ir. In our tests it moved some heavy elements' by next to nothing, and Bi's in Bi₂Se₃ by over half.", "The gradients are those of the magnetic state, whose order, uneven filling of the orbitals or slight distortion can give a site a gradient or an asymmetry that the structure's symmetry forbids.", "The remaining notes are on the crystal's structure and ground state.", "The ground state's moments on neptunium are the spins alone, without the orbital moments that spin–orbit coupling brings. The real moments on neptunium, and their order, may be quite different, or they may vanish.", "The magnetic orders were compared without spin–orbit coupling, which is strong on Ir, and can change which is lowest.", "r²SCAN+U can choose the wrong magnetic order, or give one to a crystal that really has none."], "caution": "The crystal's structure or ground state is in some doubt; see the notes after the results.", "values": {"sites": {"Np": {"isomer_shift_mm_per_s": -55, "quadrupole_coupling_mm_per_s": null}}}, "structure": {"cell": {"a": 5.308, "c": 11.073}, "sites": [["Sr", "2b", 0, 0, 0], ["Np", "2c", "1/3", "2/3", 0.25], ["Ir", "2d", "2/3", "1/3", 0.25], ["O", "12i", 0.0129, 0.3656, 0.6479]], "relaxed_in": "r²SCAN+U (U = 1 eV on Np)", "starting_structure": "a calculated one from the Alexandria database"}, "ground_state": {"method": "r²SCAN+U", "program": "dft", "energy_above_hull_meV_per_atom": 110, "magnetic_order": "antiferromagnetic"}, "notes_on_the_results": {"notes": ["At Np the calculation gives a quadrupole coupling eQVzz of +41.63 mm/s, from Vzz = +21.3 at 50° to its shortest bond (to O) and η = 0.38, with Vzz in 10²¹ V/m².", "No quadrupole coupling is given as a value, since the f shell may be partly filled, and this calculation can't be relied on for which of its orbitals are filled.", "No hyperfine field is given, since at Np it usually comes mostly from the 5f electrons' orbital moment, which needs spin–orbit coupling.", "The remaining notes are on the crystal's structure and ground state.", "In its magnetic order, a distortion strains the crystal by up to 1.0% and shifts atoms by up to 0.05 Å, which is averaged out in the structure that is given.", "The electrons with a U may settle in several states, and this is the lowest that a search found in this cell.", "The ground state's band edges weren't searched for again with spin–orbit coupling, so its gap with that may be too wide.", "The crystal has moments on Ir, which has no U, and in our tests on such compounds the gap in r²SCAN+U was typically a third of HSE06's."]}, "run_times": {"this_property": ["r²SCAN single point, 2 runs (36 atoms, spin-polarised): 54 s (20 k-points) and 1.8 min (72 k-points) on 16 vCPUs (Intel Xeon).", "r²SCAN single point with electric field gradients (36 atoms, 72 k-points, spin-polarised, 800 eV cutoff): 5.8 min on 16 vCPUs (Intel Xeon).", "Together these used 2.3 vCPU-hours."]}}